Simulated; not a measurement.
{"formula": "EuPd2Ge", "space_group": "Pnma", "property": "magnetic ground state among collinear orders", "method": {"name": "r²SCAN", "program": "dft", "known_error": "On compounds whose moments are Eu's in our tests, it told rightly whether a magnet has a net moment or is an antiferromagnet in 40 of 65, gave a net moment to 25 of the 51 antiferromagnets, and gave moments to all 6 that have no magnetic order. Its competing phases and elements may have used any of our builds. Put on one zero, their energies agreed within 0.13 meV per atom in nine of ten, but about one magnetic run in fifty ended in another state."}, "notes": ["The moments are spins alone, and a site's is that within a sphere whose radius is about 0.4 of its atom's shortest bond.", "r²SCAN puts Eu's filled 4f levels too high, which narrows the gap of a compound of divalent Eu or closes it, and its volume can be 5% too small. It also binds trivalent Eu too weakly, by about 0.6 eV for each Eu atom beyond its usual error, in our test against measurement.", "r²SCAN can choose the wrong magnetic order in a metal."], "caution": "Some of these results are doubtful; see the notes after them.", "structure": {"cell": {"a": 7.695, "b": 7, "c": 5.726}, "sites": [["Eu", "4c", 0.0283, 0.25, 0.1398], ["Pd", "8d", 0.169, 0.0543, 0.5945], ["Ge", "4c", 0.3728, 0.25, 0.8566]], "relaxed_in": "r²SCAN", "starting_structure": "a calculated one from the Materials Project"}, "values": {"magnetic_order": "antiferromagnetic", "kind_of_order_is_decided_in_this_method": false, "net_moment_μB_per_formula_unit": 0.0, "site_moments_μB": {"Eu": [6.71, -6.71]}, "list_of_orders": [{"order": "the ground state's order (spins opposed in none of the Eu–Eu pairs at 3.87 Å, all at 4.05 Å and none at 5.73 Å)", "energy_meV_per_magnetic_atom": -0.9}, {"order": "parallel spins", "energy_meV_per_magnetic_atom": 0}, {"order": "spins opposed in none of the Eu–Eu pairs at 3.87 Å, half at 4.05 Å and all at 5.73 Å", "energy_meV_per_magnetic_atom": 1.0}, {"order": "spins opposed in half of the Eu–Eu pairs at 3.87 Å, none at 4.05 Å and all at 5.73 Å", "energy_meV_per_magnetic_atom": 1.0}, {"order": "spins opposed in all of the Eu–Eu pairs at 3.87 Å, half at 4.05 Å and all at 5.73 Å", "energy_meV_per_magnetic_atom": 2.6}]}, "ground_state": {"method": "r²SCAN", "program": "dft", "energy_above_hull_meV_per_atom": 0}, "notes_on_the_results": {"notes": ["By their coarse meshes of k-points, the list's energies can be several meV off.", "The magnetic order is undecided, since the lowest states are too close to rank with confidence. One of them has a net moment of 6.9 μB per formula unit, and the values are for another. Spins are parallel out to 3.87 Å, and opposed in all of the Eu–Eu pairs at 4.05 Å and in none at 5.43 Å. The spins form alternating (100) layers, 3.8 Å apart.", "This is the lowest state found from 14 collinear starts. The list's distances and energies, per Eu, are from rougher runs with fewer k-points, on the structure relaxed from parallel spins. With the full k-points, and relaxed only where that promised a gain, this state lies 1.6 meV per Eu below parallel spins. Relaxing this order promised next to no gain, so its structure is the one to which the parallel start relaxed. The list leaves out further states, from +1.1 up."]}}